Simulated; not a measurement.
{"material": "amorphous La₀.₆Al₀.₄O₁.₀₉N₀.₂₇ on GaN", "family": "amorphous insulators on GaN and silicon carbide", "design": {"channel": "GaN", "host": "La", "guest": "Al", "share": 0.4, "nitrogen": 0.2}, "what": "one periodic stack of amorphous La₀.₆Al₀.₄O₁.₀₉N₀.₂₇ and GaN(0001), with two interfaces", "formula": "Al18Ga120La28H18N134O57", "method": "Quenched from the melt with the learned potential PET-MAD, and partly relaxed in r²SCAN with the channel's inner planes held. The barriers use this stack's line-up, HSE06 edges for the channel, and dielectric-dependent PBE0 edges for the vibrating glass. The channel is two mirrored halves, whose backs are capped with hydrogen and face each other across a gap.", "check_against_measurements": {"summary": "Barriers for holes were compared with 18 photoemission values from three groups, mostly of simple oxides on GaN. A change of insulator within one group's values was 0.63 eV off, against 1.03 eV for predicting no change, but among the metal oxides alone it was hardly better than predicting no change. Barriers for electrons failed the same check (1.6 eV off, no better than no change), and oxynitrides, the interface's own dipole and the other properties are unchecked.", "properties": {"barrier for holes": {"bar": "missed, with an error in a change of 0.63 eV, where 0.5 was allowed and predicting no change gives 1.03", "least_change_taken_as_resolved": "0.65 eV"}}, "failed": {"barrier for electrons": "an error in a change of 1.63 eV, against a bar of 0.50 and 1.60 for predicting no change"}}, "known_limit": "Against 12 measured cases on GaN and SiC, ten of this method's conduction edges were within about 0.8 eV, as often high as low. MgO's was about 3 eV too low, and that of an oxide of Al and Ti 1.5 eV too high. So a change in the barrier for electrons between insulators was no better than predicting none.", "caveats": ["By our own rule, a cell is partly crystallised if its cations' strongest Bragg peak is over half a perfect crystal's. Glassy ones have 0.15 to 0.4 of it, and some lie between.", "The hybrid's gaps of these glasses can miss those of real films by about 2 eV either way. Silica's is 9.9 eV against a measured 8.9 (Afanas'ev and Stesmans, 2000), and MgO's barriers on GaN are 2.3 eV for holes and 0.1 for electrons, against a measured 1.2 and 2.8 (Supardan and colleagues, 2019)."], "against_photoemission": "This very pair wasn't compared. In the check's La₂O₃ on GaN, the barrier for holes is 0.97 eV below one group's measured value. Nitrogen moves the valence edge, and this design may miss by another amount.", "quench_ps": 13.8, "partly_crystallised": false, "strongest_bragg_peak_of_the_cations": 0.257, "barriers_ev": {"electrons": 2.056, "holes": -0.781}, "r2scan_gap_at_one_k_point_ev": 0.986, "largest_force_left_ev_angstrom": 0.096, "structure_from_learned_potential": {"lattice_angstrom": [[9.567, 5.524, 0.0], [-9.567, 5.524, 0.0], [0.0, 0.0, 47.901]], "sites_fractional": [["Ga", 0.0044, 0.5032, 0.5849], ["Ga", 0.1678, 0.836, 0.5881], ["Ga", 0.9964, 0.9921, 0.5883], ["Ga", 0.1667, 0.3339, 0.584], ["Ga", 0.3372, 0.6701, 0.5839], ["Ga", 0.3346, 0.1733, 0.5848], ["Ga", 0.4964, 0.4984, 0.5821], ["Ga", 0.6687, 0.834, 0.5774], ["Ga", 0.4982, 0.0016, 0.5865], ["Ga", 0.6679, 0.3275, 0.5838], ["Ga", 0.8302, 0.6595, 0.587], ["Ga", 0.8369, 0.1713, 0.5876], ["N", 0.1699, 0.6727, 0.5725], ["N", 0.3304, 0.0028, 0.5724], ["N", 0.1615, 0.1626, 0.5733], ["N", 0.3321, 0.5003, 0.5705], ["N", 0.5026, 0.836, 0.5715], ["N", 0.5021, 0.333, 0.5709], ["N", 0.6687, 0.6665, 0.5717], ["N", 0.8363, 0.0028, 0.5731], ["N", 0.6685, 0.1625, 0.5721], ["N", 0.8354, 0.4988, 0.5722], ["N", 0.9968, 0.8273, 0.574], ["N", 0.9998, 0.3342, 0.5719], ["Ga", 0.1665, 0.6681, 0.5316], ["Ga", 0.3324, 0.9999, 0.5318], ["Ga", 0.166, 0.1657, 0.5318], ["Ga", 0.3325, 0.4998, 0.5304], ["Ga", 0.4985, 0.8341, 0.5303], ["Ga", 0.5, 0.3321, 0.5306], ["Ga", 0.6677, 0.6652, 0.5302], ["Ga", 0.8366, 0.0033, 0.5311], ["Ga", 0.6671, 0.1657, 0.5315], ["Ga", 0.834, 0.5001, 0.5314], ["Ga", 0.0002, 0.8326, 0.5325], ["Ga", 0.9995, 0.3334, 0.5313], ["N", 0.0, 0.5, 0.5182], ["N", 0.1667, 0.8333, 0.5182], ["N", 0.0, 0.0, 0.5182], ["N", 0.1667, 0.3333, 0.5182], ["N", 0.3333, 0.6667, 0.5182], ["N", 0.3333, 0.1667, 0.5182], ["N", 0.5, 0.5, 0.5182], ["N", 0.6667, 0.8333, 0.5182], ["N", 0.5, 0.0, 0.5182], ["N", 0.6667, 0.3333, 0.5182], ["N", 0.8333, 0.6667, 0.5182], ["N", 0.8333, 0.1667, 0.5182], ["Ga", 0.0, 0.5, 0.4773], ["Ga", 0.1667, 0.8333, 0.4773], ["Ga", 0.0, 0.0, 0.4773], ["Ga", 0.1667, 0.3333, 0.4773], ["Ga", 0.3333, 0.6667, 0.4773], ["Ga", 0.3333, 0.1667, 0.4773], ["Ga", 0.5, 0.5, 0.4773], ["Ga", 0.6667, 0.8333, 0.4773], ["Ga", 0.5, 0.0, 0.4773], ["Ga", 0.6667, 0.3333, 0.4773], ["Ga", 0.8333, 0.6667, 0.4773], ["Ga", 0.8333, 0.1667, 0.4773], ["N", 0.1667, 0.6667, 0.4639], ["N", 0.3333, 1.0, 0.4639], ["N", 0.1667, 0.1667, 0.4639], ["N", 0.3333, 0.5, 0.4639], ["N", 0.5, 0.8333, 0.4639], ["N", 0.5, 0.3333, 0.4639], ["N", 0.6667, 0.6667, 0.4639], ["N", 0.8333, 1.0, 0.4639], ["N", 0.6667, 0.1667, 0.4639], ["N", 0.8333, 0.5, 0.4639], ["N", 0.0, 0.8333, 0.4639], ["N", 1.0, 0.3333, 0.4639], ["Ga", 0.1667, 0.6667, 0.4231], ["Ga", 0.3333, 1.0, 0.4231], ["Ga", 0.1667, 0.1667, 0.4231], ["Ga", 0.3333, 0.5, 0.4231], ["Ga", 0.5, 0.8333, 0.4231], ["Ga", 0.5, 0.3333, 0.4231], ["Ga", 0.6667, 0.6667, 0.4231], ["Ga", 0.8333, 1.0, 0.4231], ["Ga", 0.6667, 0.1667, 0.4231], ["Ga", 0.8333, 0.5, 0.4231], ["Ga", 0.0, 0.8333, 0.4231], ["Ga", 1.0, 0.3333, 0.4231], ["N", 0.0, 0.5, 0.4097], ["N", 0.1667, 0.8333, 0.4097], ["N", 0.0, 0.0, 0.4097], ["N", 0.1667, 0.3333, 0.4097], ["N", 0.3333, 0.6667, 0.4097], ["N", 0.3333, 0.1667, 0.4097], ["N", 0.5, 0.5, 0.4097], ["N", 0.6667, 0.8333, 0.4097], ["N", 0.5, 0.0, 0.4097], ["N", 0.6667, 0.3333, 0.4097], ["N", 0.8333, 0.6667, 0.4097], ["N", 0.8333, 0.1667, 0.4097], ["Ga", 0.0, 0.5, 0.3689], ["Ga", 0.1667, 0.8333, 0.3689], ["Ga", 0.0, 0.0, 0.3689], ["Ga", 0.1667, 0.3333, 0.3689], ["Ga", 0.3333, 0.6667, 0.3689], ["Ga", 0.3333, 0.1667, 0.3689], ["Ga", 0.5, 0.5, 0.3689], ["Ga", 0.6667, 0.8333, 0.3689], ["Ga", 0.5, 0.0, 0.3689], ["Ga", 0.6667, 0.3333, 0.3689], ["Ga", 0.8333, 0.6667, 0.3689], ["Ga", 0.8333, 0.1667, 0.3689], ["N", 0.1667, 0.6667, 0.3555], ["N", 0.3333, 1.0, 0.3555], ["N", 0.1667, 0.1667, 0.3555], ["N", 0.3333, 0.5, 0.3555], ["N", 0.5, 0.8333, 0.3555], ["N", 0.5, 0.3333, 0.3555], ["N", 0.6667, 0.6667, 0.3555], ["N", 0.8333, 1.0, 0.3555], ["N", 0.6667, 0.1667, 0.3555], ["N", 0.8333, 0.5, 0.3555], ["N", 0.0, 0.8333, 0.3555], ["N", 1.0, 0.3333, 0.3555], ["H", 0.3333, 1.0, 0.3342], ["H", 0.1667, 0.1667, 0.3342], ["H", 0.3333, 0.5, 0.3342], ["H", 0.5, 0.8333, 0.3342], ["H", 0.6667, 0.6667, 0.3342], ["H", 0.6667, 0.1667, 0.3342], ["H", 0.8333, 0.5, 0.3342], ["H", 0.0, 0.8333, 0.3342], ["H", 1.0, 0.3333, 0.3342], ["Ga", 0.0027, 0.4996, 0.9999], ["Ga", 0.1672, 0.8302, 0.9976], ["Ga", 0.9999, 0.0012, 0.0011], ["Ga", 0.1639, 0.3331, 0.0023], ["Ga", 0.3338, 0.6655, 0.9989], ["Ga", 0.3328, 0.166, 0.997], ["Ga", 0.496, 0.4937, 0.9999], ["Ga", 0.6686, 0.835, 0.0007], ["Ga", 0.502, 0.0021, 0.0078], ["Ga", 0.6675, 0.3361, 0.9987], ["Ga", 0.8318, 0.6646, 0.008], ["Ga", 0.8359, 0.1672, 0.998], ["N", 0.1705, 0.6691, 0.0132], ["N", 0.3315, 0.9992, 0.0125], ["N", 0.168, 0.1659, 0.0134], ["N", 0.3335, 0.4995, 0.0137], ["N", 0.5003, 0.8329, 0.0135], ["N", 0.4978, 0.3298, 0.0134], ["N", 0.6623, 0.6631, 0.0131], ["N", 0.8338, 0.9999, 0.0144], ["N", 0.6697, 0.1701, 0.013], ["N", 0.8334, 0.4988, 0.0143], ["N", 0.0013, 0.8331, 0.0128], ["N", 0.9983, 0.3315, 0.0147], ["Ga", 0.1674, 0.6669, 0.0537], ["Ga", 0.331, 0.0004, 0.0544], ["Ga", 0.1677, 0.1672, 0.0542], ["Ga", 0.3332, 0.4999, 0.0544], ["Ga", 0.4994, 0.8312, 0.055], ["Ga", 0.4994, 0.3324, 0.0537], ["Ga", 0.6641, 0.6658, 0.0551], ["Ga", 0.8339, 0.0011, 0.0544], ["Ga", 0.6699, 0.1695, 0.0546], ["Ga", 0.8335, 0.4977, 0.0552], ["Ga", 0.0023, 0.8353, 0.0548], ["Ga", 0.9997, 0.3328, 0.0546], ["N", 0.0, 0.5, 0.0676], ["N", 0.1667, 0.8333, 0.0676], ["N", 0.0, 0.0, 0.0676], ["N", 0.1667, 0.3333, 0.0676], ["N", 0.3333, 0.6667, 0.0676], ["N", 0.3333, 0.1667, 0.0676], ["N", 0.5, 0.5, 0.0676], ["N", 0.6667, 0.8333, 0.0676], ["N", 0.5, 0.0, 0.0676], ["N", 0.6667, 0.3333, 0.0676], ["N", 0.8333, 0.6667, 0.0676], ["N", 0.8333, 0.1667, 0.0676], ["Ga", 0.0, 0.5, 0.1084], ["Ga", 0.1667, 0.8333, 0.1084], ["Ga", 0.0, 0.0, 0.1084], ["Ga", 0.1667, 0.3333, 0.1084], ["Ga", 0.3333, 0.6667, 0.1084], ["Ga", 0.3333, 0.1667, 0.1084], ["Ga", 0.5, 0.5, 0.1084], ["Ga", 0.6667, 0.8333, 0.1084], ["Ga", 0.5, 0.0, 0.1084], ["Ga", 0.6667, 0.3333, 0.1084], ["Ga", 0.8333, 0.6667, 0.1084], ["Ga", 0.8333, 0.1667, 0.1084], ["N", 0.1667, 0.6667, 0.1218], ["N", 0.3333, 1.0, 0.1218], ["N", 0.1667, 0.1667, 0.1218], ["N", 0.3333, 0.5, 0.1218], ["N", 0.5, 0.8333, 0.1218], ["N", 0.5, 0.3333, 0.1218], ["N", 0.6667, 0.6667, 0.1218], ["N", 0.8333, 1.0, 0.1218], ["N", 0.6667, 0.1667, 0.1218], ["N", 0.8333, 0.5, 0.1218], ["N", 0.0, 0.8333, 0.1218], ["N", 1.0, 0.3333, 0.1218], ["Ga", 0.1667, 0.6667, 0.1627], ["Ga", 0.3333, 1.0, 0.1627], ["Ga", 0.1667, 0.1667, 0.1627], ["Ga", 0.3333, 0.5, 0.1627], ["Ga", 0.5, 0.8333, 0.1627], ["Ga", 0.5, 0.3333, 0.1627], ["Ga", 0.6667, 0.6667, 0.1627], ["Ga", 0.8333, 1.0, 0.1627], ["Ga", 0.6667, 0.1667, 0.1627], ["Ga", 0.8333, 0.5, 0.1627], ["Ga", 0.0, 0.8333, 0.1627], ["Ga", 1.0, 0.3333, 0.1627], ["N", 0.0, 0.5, 0.176], ["N", 0.1667, 0.8333, 0.176], ["N", 0.0, 0.0, 0.176], ["N", 0.1667, 0.3333, 0.176], ["N", 0.3333, 0.6667, 0.176], ["N", 0.3333, 0.1667, 0.176], ["N", 0.5, 0.5, 0.176], ["N", 0.6667, 0.8333, 0.176], ["N", 0.5, 0.0, 0.176], ["N", 0.6667, 0.3333, 0.176], ["N", 0.8333, 0.6667, 0.176], ["N", 0.8333, 0.1667, 0.176], ["Ga", 0.0, 0.5, 0.2169], ["Ga", 0.1667, 0.8333, 0.2169], ["Ga", 0.0, 0.0, 0.2169], ["Ga", 0.1667, 0.3333, 0.2169], ["Ga", 0.3333, 0.6667, 0.2169], ["Ga", 0.3333, 0.1667, 0.2169], ["Ga", 0.5, 0.5, 0.2169], ["Ga", 0.6667, 0.8333, 0.2169], ["Ga", 0.5, 0.0, 0.2169], ["Ga", 0.6667, 0.3333, 0.2169], ["Ga", 0.8333, 0.6667, 0.2169], ["Ga", 0.8333, 0.1667, 0.2169], ["N", 0.1667, 0.6667, 0.2302], ["N", 0.3333, 1.0, 0.2302], ["N", 0.1667, 0.1667, 0.2302], ["N", 0.3333, 0.5, 0.2302], ["N", 0.5, 0.8333, 0.2302], ["N", 0.5, 0.3333, 0.2302], ["N", 0.6667, 0.6667, 0.2302], ["N", 0.8333, 1.0, 0.2302], ["N", 0.6667, 0.1667, 0.2302], ["N", 0.8333, 0.5, 0.2302], ["N", 0.0, 0.8333, 0.2302], ["N", 1.0, 0.3333, 0.2302], ["H", 0.3333, 1.0, 0.2515], ["H", 0.1667, 0.1667, 0.2515], ["H", 0.3333, 0.5, 0.2515], ["H", 0.5, 0.8333, 0.2515], ["H", 0.6667, 0.6667, 0.2515], ["H", 0.6667, 0.1667, 0.2515], ["H", 0.8333, 0.5, 0.2515], ["H", 0.0, 0.8333, 0.2515], ["H", 1.0, 0.3333, 0.2515], ["Al", 0.3799, 0.2472, 0.6604], ["La", 0.4816, 0.0451, 0.7091], ["La", 0.5657, 0.973, 0.857], ["O", 0.1767, 0.8647, 0.6275], ["Al", 0.498, 0.3289, 0.9469], ["O", 0.9251, 0.6715, 0.8175], ["La", 0.9254, 0.5829, 0.7287], ["La", 0.1286, 0.7604, 0.8605], ["Al", 0.6311, 0.458, 0.6334], ["La", 0.6666, 0.8137, 0.7148], ["O", 0.1841, 0.9815, 0.8857], ["O", 0.9674, 0.165, 0.7606], ["O", 0.2323, 0.554, 0.6691], ["O", 0.9966, 0.3105, 0.6804], ["O", 0.3343, 0.7591, 0.8447], ["O", 0.182, 0.9083, 0.8141], ["La", 0.4722, 0.6052, 0.6578], ["O", 0.2272, 0.8259, 0.7165], ["O", 0.4536, 0.176, 0.8044], ["O", 0.0497, 0.5351, 0.8381], ["O", 0.5012, 0.9314, 0.9045], ["O", 0.6707, 0.3329, 0.6223], ["O", 0.3373, 0.1775, 0.6246], ["N", 0.9684, 0.6145, 0.6812], ["La", 0.1006, 0.0698, 0.7382], ["O", 0.501, 0.1531, 0.8628], ["Al", 0.0238, 0.3443, 0.7722], ["O", 0.951, 0.0584, 0.8384], ["La", 0.9782, 0.2868, 0.8378], ["O", 0.9779, 0.9017, 0.7734], ["N", 0.3743, 0.8708, 0.7778], ["O", 0.9279, 0.0274, 0.7029], ["O", 0.169, 0.3373, 0.9615], ["La", 0.8418, 0.9746, 0.7976], ["La", 0.736, 0.3258, 0.8883], ["O", 0.2713, 0.0226, 0.7591], ["Al", 0.9761, 0.3329, 0.947], ["O", 0.4234, 0.6005, 0.8061], ["La", 0.8522, 0.1942, 0.7189], ["N", 0.3259, 0.1723, 0.9573], ["La", 0.376, 0.5702, 0.8586], ["Al", 0.3323, 0.0044, 0.7935], ["N", 0.4624, 0.3939, 0.8433], ["Al", 0.0301, 0.8035, 0.7936], ["O", 0.1745, 0.3533, 0.6226], ["O", 0.007, 0.0208, 0.962], ["O", 0.2636, 0.2861, 0.6771], ["Al", 0.3389, 0.0209, 0.6348], ["O", 0.5253, 0.3129, 0.9112], ["O", 0.7623, 0.6632, 0.7175], ["Al", 0.8418, 0.0019, 0.9489], ["Al", 0.5584, 0.929, 0.7725], ["Al", 0.8944, 0.4957, 0.8184], ["N", 0.6407, 0.0529, 0.7434], ["Al", 0.1492, 0.3619, 0.9012], ["O", 0.0465, 0.4265, 0.7385], ["La", 0.5537, 0.4454, 0.7248], ["O", 0.084, 0.7206, 0.7681], ["O", 0.7906, 0.6154, 0.6256], ["N", 0.9978, 0.4896, 0.9622], ["O", 0.1673, 0.3465, 0.8646], ["O", 0.4655, 0.5866, 0.708], ["Al", 0.5828, 0.6632, 0.7884], ["N", 0.6868, 0.7926, 0.6649], ["La", 0.8883, 0.7799, 0.6615], ["La", 0.646, 0.9874, 0.6497], ["O", 0.6953, 0.8513, 0.9634], ["O", 0.4731, 0.4725, 0.9604], ["La", 0.9741, 0.0035, 0.884], ["O", 0.1824, 0.7401, 0.905], ["La", 0.9916, 0.6377, 0.9317], ["O", 0.9993, 0.3737, 0.9108], ["O", 0.8032, 0.9338, 0.9149], ["O", 0.2905, 0.3001, 0.7415], ["La", 0.3208, 0.9569, 0.9235], ["O", 0.5947, 0.7332, 0.8728], ["N", 0.9013, 0.3895, 0.7894], ["O", 0.6907, 0.1647, 0.6827], ["O", 0.6122, 0.8031, 0.7662], ["O", 0.3676, 0.6555, 0.9618], ["N", 0.1274, 0.1902, 0.9116], ["La", 0.2319, 0.6345, 0.8012], ["O", 0.1622, 0.8301, 0.9595], ["La", 0.3369, 0.2399, 0.8824], ["O", 0.8506, 0.1781, 0.6261], ["La", 0.5552, 0.7695, 0.9206], ["O", 0.7125, 0.3629, 0.7338], ["Al", 0.1841, 0.5074, 0.6338], ["O", 0.5509, 0.3962, 0.6669], ["N", 0.4741, 0.9874, 0.6245], ["La", 0.8551, 0.3846, 0.6571], ["La", 0.344, 0.3551, 0.7941], ["O", 0.9678, 0.9649, 0.6262], ["O", 0.8675, 0.5969, 0.8856], ["O", 0.7167, 0.7448, 0.8128], ["O", 0.339, 0.6539, 0.6218], ["Al", 0.3294, 0.4933, 0.9474], ["Al", 0.2405, 0.8483, 0.752], ["O", 0.7769, 0.1661, 0.8683], ["La", 0.713, 0.6067, 0.8498], ["N", 0.8485, 0.1625, 0.9593], ["Al", 0.1616, 0.1701, 0.9475], ["O", 0.348, 0.0769, 0.6708], ["La", 0.2207, 0.4307, 0.7103], ["O", 0.5603, 0.5122, 0.7711], ["N", 0.7266, 0.3901, 0.8358], ["O", 0.0357, 0.5137, 0.6237], ["N", 0.332, 0.5044, 0.9095], ["N", 0.1549, 0.3846, 0.7985], ["O", 0.4784, 0.8665, 0.6869], ["Al", 0.5374, 0.278, 0.8358], ["O", 0.6521, 0.0277, 0.8034], ["La", 0.0402, 0.1641, 0.6533], ["La", 0.6759, 0.2446, 0.7783], ["La", 0.208, 0.7511, 0.6705], ["O", 0.503, 0.488, 0.6199], ["O", 0.6535, 0.355, 0.9617]]}, "structure_after_r2scan": {"lattice_angstrom": [[9.567, 5.524, 0.0], [-9.567, 5.524, 0.0], [0.0, 0.0, 47.901]], "sites_fractional": [["Ga", 0.0036, 0.5029, 0.5852], ["Ga", 0.1672, 0.8363, 0.5883], ["Ga", 0.9968, 0.9932, 0.5885], ["Ga", 0.1658, 0.3337, 0.5847], ["Ga", 0.3355, 0.6696, 0.5841], ["Ga", 0.3341, 0.1737, 0.5852], ["Ga", 0.4949, 0.4988, 0.5826], ["Ga", 0.6687, 0.8342, 0.5782], ["Ga", 0.4974, 0.0017, 0.5866], ["Ga", 0.6667, 0.328, 0.5842], ["Ga", 0.8294, 0.6594, 0.5873], ["Ga", 0.8363, 0.1717, 0.5877], ["N", 0.1688, 0.673, 0.5724], ["N", 0.3295, 0.0033, 0.5723], ["N", 0.1618, 0.1635, 0.5733], ["N", 0.3308, 0.4998, 0.5706], ["N", 0.5019, 0.8352, 0.5715], ["N", 0.5012, 0.3338, 0.571], ["N", 0.668, 0.6664, 0.5717], ["N", 0.836, 0.0028, 0.5728], ["N", 0.6682, 0.1637, 0.572], ["N", 0.8349, 0.499, 0.5723], ["N", 0.9959, 0.8273, 0.574], ["N", 0.9997, 0.3346, 0.5718], ["Ga", 0.1664, 0.6682, 0.5319], ["Ga", 0.3322, 0.0, 0.5321], ["Ga", 0.166, 0.1659, 0.5322], ["Ga", 0.3323, 0.4996, 0.5307], ["Ga", 0.4988, 0.834, 0.5307], ["Ga", 0.4999, 0.3321, 0.531], ["Ga", 0.6677, 0.6654, 0.5306], ["Ga", 0.8364, 0.0032, 0.5315], ["Ga", 0.6672, 0.1659, 0.5318], ["Ga", 0.834, 0.5001, 0.5318], ["Ga", 0.0001, 0.8324, 0.5328], ["Ga", 0.9997, 0.3335, 0.5317], ["N", 0.0, 0.5, 0.5182], ["N", 0.1667, 0.8333, 0.5182], ["N", 0.0, 0.0, 0.5182], ["N", 0.1667, 0.3333, 0.5182], ["N", 0.3333, 0.6667, 0.5182], ["N", 0.3333, 0.1667, 0.5182], ["N", 0.5, 0.5, 0.5182], ["N", 0.6667, 0.8333, 0.5182], ["N", 0.5, 0.0, 0.5182], ["N", 0.6667, 0.3333, 0.5182], ["N", 0.8333, 0.6667, 0.5182], ["N", 0.8333, 0.1667, 0.5182], ["Ga", 0.0, 0.5, 0.4773], ["Ga", 0.1667, 0.8333, 0.4773], ["Ga", 0.0, 0.0, 0.4773], ["Ga", 0.1667, 0.3333, 0.4773], ["Ga", 0.3333, 0.6667, 0.4773], ["Ga", 0.3333, 0.1667, 0.4773], ["Ga", 0.5, 0.5, 0.4773], ["Ga", 0.6667, 0.8333, 0.4773], ["Ga", 0.5, 0.0, 0.4773], ["Ga", 0.6667, 0.3333, 0.4773], ["Ga", 0.8333, 0.6667, 0.4773], ["Ga", 0.8333, 0.1667, 0.4773], ["N", 0.1667, 0.6667, 0.4639], ["N", 0.3333, 1.0, 0.4639], ["N", 0.1667, 0.1667, 0.4639], ["N", 0.3333, 0.5, 0.4639], ["N", 0.5, 0.8333, 0.4639], ["N", 0.5, 0.3333, 0.4639], ["N", 0.6667, 0.6667, 0.4639], ["N", 0.8333, 1.0, 0.4639], ["N", 0.6667, 0.1667, 0.4639], ["N", 0.8333, 0.5, 0.4639], ["N", 0.0, 0.8333, 0.4639], ["N", 1.0, 0.3333, 0.4639], ["Ga", 0.1667, 0.6667, 0.4231], ["Ga", 0.3333, 1.0, 0.4231], ["Ga", 0.1667, 0.1667, 0.4231], ["Ga", 0.3333, 0.5, 0.4231], ["Ga", 0.5, 0.8333, 0.4231], ["Ga", 0.5, 0.3333, 0.4231], ["Ga", 0.6667, 0.6667, 0.4231], ["Ga", 0.8333, 1.0, 0.4231], ["Ga", 0.6667, 0.1667, 0.4231], ["Ga", 0.8333, 0.5, 0.4231], ["Ga", 0.0, 0.8333, 0.4231], ["Ga", 1.0, 0.3333, 0.4231], ["N", 0.0, 0.5, 0.4097], ["N", 0.1667, 0.8333, 0.4097], ["N", 0.0, 0.0, 0.4097], ["N", 0.1667, 0.3333, 0.4097], ["N", 0.3333, 0.6667, 0.4097], ["N", 0.3333, 0.1667, 0.4097], ["N", 0.5, 0.5, 0.4097], ["N", 0.6667, 0.8333, 0.4097], ["N", 0.5, 0.0, 0.4097], ["N", 0.6667, 0.3333, 0.4097], ["N", 0.8333, 0.6667, 0.4097], ["N", 0.8333, 0.1667, 0.4097], ["Ga", 0.0, 0.5, 0.3689], ["Ga", 0.1667, 0.8333, 0.3689], ["Ga", 0.0, 0.0, 0.3689], ["Ga", 0.1667, 0.3333, 0.3689], ["Ga", 0.3333, 0.6667, 0.3689], ["Ga", 0.3333, 0.1667, 0.3689], ["Ga", 0.5, 0.5, 0.3689], ["Ga", 0.6667, 0.8333, 0.3689], ["Ga", 0.5, 0.0, 0.3689], ["Ga", 0.6667, 0.3333, 0.3689], ["Ga", 0.8333, 0.6667, 0.3689], ["Ga", 0.8333, 0.1667, 0.3689], ["N", 0.1667, 0.6667, 0.3555], ["N", 0.3333, 1.0, 0.3555], ["N", 0.1667, 0.1667, 0.3555], ["N", 0.3333, 0.5, 0.3555], ["N", 0.5, 0.8333, 0.3555], ["N", 0.5, 0.3333, 0.3555], ["N", 0.6667, 0.6667, 0.3555], ["N", 0.8333, 1.0, 0.3555], ["N", 0.6667, 0.1667, 0.3555], ["N", 0.8333, 0.5, 0.3555], ["N", 0.0, 0.8333, 0.3555], ["N", 1.0, 0.3333, 0.3555], ["H", 0.3333, 1.0, 0.3342], ["H", 0.1667, 0.1667, 0.3342], ["H", 0.3333, 0.5, 0.3342], ["H", 0.5, 0.8333, 0.3342], ["H", 0.6667, 0.6667, 0.3342], ["H", 0.6667, 0.1667, 0.3342], ["H", 0.8333, 0.5, 0.3342], ["H", 0.0, 0.8333, 0.3342], ["H", 1.0, 0.3333, 0.3342], ["Ga", 0.0025, 0.4995, 0.9995], ["Ga", 0.1669, 0.8299, 0.997], ["Ga", 0.0005, 0.0019, 0.0011], ["Ga", 0.1647, 0.3338, 0.0021], ["Ga", 0.3341, 0.6658, 0.9987], ["Ga", 0.3337, 0.1674, 0.9968], ["Ga", 0.4964, 0.4947, 0.9996], ["Ga", 0.6695, 0.8356, 0.0004], ["Ga", 0.5023, 0.0027, 0.007], ["Ga", 0.6684, 0.3375, 0.9989], ["Ga", 0.832, 0.6652, 0.0075], ["Ga", 0.8365, 0.1671, 0.9977], ["N", 0.1707, 0.6691, 0.0131], ["N", 0.3319, 0.9995, 0.0124], ["N", 0.1688, 0.1668, 0.0136], ["N", 0.3343, 0.5003, 0.0139], ["N", 0.5011, 0.8339, 0.0134], ["N", 0.4983, 0.3311, 0.0136], ["N", 0.6627, 0.6637, 0.0133], ["N", 0.8343, 0.0003, 0.0145], ["N", 0.6701, 0.1706, 0.013], ["N", 0.8341, 0.5001, 0.0145], ["N", 0.0016, 0.8336, 0.013], ["N", 0.9991, 0.3316, 0.0146], ["Ga", 0.1673, 0.6669, 0.0533], ["Ga", 0.3311, 0.0004, 0.0539], ["Ga", 0.1678, 0.1675, 0.054], ["Ga", 0.3332, 0.4998, 0.0541], ["Ga", 0.4995, 0.8315, 0.0546], ["Ga", 0.4992, 0.3326, 0.0536], ["Ga", 0.664, 0.6657, 0.0547], ["Ga", 0.834, 0.0013, 0.0542], ["Ga", 0.6697, 0.1693, 0.0542], ["Ga", 0.8336, 0.498, 0.0549], ["Ga", 0.0023, 0.8353, 0.0545], ["Ga", 0.9998, 0.3328, 0.0543], ["N", 0.0, 0.5, 0.0676], ["N", 0.1667, 0.8333, 0.0676], ["N", 0.0, 0.0, 0.0676], ["N", 0.1667, 0.3333, 0.0676], ["N", 0.3333, 0.6667, 0.0676], ["N", 0.3333, 0.1667, 0.0676], ["N", 0.5, 0.5, 0.0676], ["N", 0.6667, 0.8333, 0.0676], ["N", 0.5, 0.0, 0.0676], ["N", 0.6667, 0.3333, 0.0676], ["N", 0.8333, 0.6667, 0.0676], ["N", 0.8333, 0.1667, 0.0676], ["Ga", 0.0, 0.5, 0.1084], ["Ga", 0.1667, 0.8333, 0.1084], ["Ga", 0.0, 0.0, 0.1084], ["Ga", 0.1667, 0.3333, 0.1084], ["Ga", 0.3333, 0.6667, 0.1084], ["Ga", 0.3333, 0.1667, 0.1084], ["Ga", 0.5, 0.5, 0.1084], ["Ga", 0.6667, 0.8333, 0.1084], ["Ga", 0.5, 0.0, 0.1084], ["Ga", 0.6667, 0.3333, 0.1084], ["Ga", 0.8333, 0.6667, 0.1084], ["Ga", 0.8333, 0.1667, 0.1084], ["N", 0.1667, 0.6667, 0.1218], ["N", 0.3333, 1.0, 0.1218], ["N", 0.1667, 0.1667, 0.1218], ["N", 0.3333, 0.5, 0.1218], ["N", 0.5, 0.8333, 0.1218], ["N", 0.5, 0.3333, 0.1218], ["N", 0.6667, 0.6667, 0.1218], ["N", 0.8333, 1.0, 0.1218], ["N", 0.6667, 0.1667, 0.1218], ["N", 0.8333, 0.5, 0.1218], ["N", 0.0, 0.8333, 0.1218], ["N", 1.0, 0.3333, 0.1218], ["Ga", 0.1667, 0.6667, 0.1627], ["Ga", 0.3333, 1.0, 0.1627], ["Ga", 0.1667, 0.1667, 0.1627], ["Ga", 0.3333, 0.5, 0.1627], ["Ga", 0.5, 0.8333, 0.1627], ["Ga", 0.5, 0.3333, 0.1627], ["Ga", 0.6667, 0.6667, 0.1627], ["Ga", 0.8333, 1.0, 0.1627], ["Ga", 0.6667, 0.1667, 0.1627], ["Ga", 0.8333, 0.5, 0.1627], ["Ga", 0.0, 0.8333, 0.1627], ["Ga", 1.0, 0.3333, 0.1627], ["N", 0.0, 0.5, 0.176], ["N", 0.1667, 0.8333, 0.176], ["N", 0.0, 0.0, 0.176], ["N", 0.1667, 0.3333, 0.176], ["N", 0.3333, 0.6667, 0.176], ["N", 0.3333, 0.1667, 0.176], ["N", 0.5, 0.5, 0.176], ["N", 0.6667, 0.8333, 0.176], ["N", 0.5, 0.0, 0.176], ["N", 0.6667, 0.3333, 0.176], ["N", 0.8333, 0.6667, 0.176], ["N", 0.8333, 0.1667, 0.176], ["Ga", 0.0, 0.5, 0.2169], ["Ga", 0.1667, 0.8333, 0.2169], ["Ga", 0.0, 0.0, 0.2169], ["Ga", 0.1667, 0.3333, 0.2169], ["Ga", 0.3333, 0.6667, 0.2169], ["Ga", 0.3333, 0.1667, 0.2169], ["Ga", 0.5, 0.5, 0.2169], ["Ga", 0.6667, 0.8333, 0.2169], ["Ga", 0.5, 0.0, 0.2169], ["Ga", 0.6667, 0.3333, 0.2169], ["Ga", 0.8333, 0.6667, 0.2169], ["Ga", 0.8333, 0.1667, 0.2169], ["N", 0.1667, 0.6667, 0.2302], ["N", 0.3333, 1.0, 0.2302], ["N", 0.1667, 0.1667, 0.2302], ["N", 0.3333, 0.5, 0.2302], ["N", 0.5, 0.8333, 0.2302], ["N", 0.5, 0.3333, 0.2302], ["N", 0.6667, 0.6667, 0.2302], ["N", 0.8333, 1.0, 0.2302], ["N", 0.6667, 0.1667, 0.2302], ["N", 0.8333, 0.5, 0.2302], ["N", 0.0, 0.8333, 0.2302], ["N", 1.0, 0.3333, 0.2302], ["H", 0.3333, 1.0, 0.2515], ["H", 0.1667, 0.1667, 0.2515], ["H", 0.3333, 0.5, 0.2515], ["H", 0.5, 0.8333, 0.2515], ["H", 0.6667, 0.6667, 0.2515], ["H", 0.6667, 0.1667, 0.2515], ["H", 0.8333, 0.5, 0.2515], ["H", 0.0, 0.8333, 0.2515], ["H", 1.0, 0.3333, 0.2515], ["Al", 0.3763, 0.246, 0.6608], ["La", 0.4818, 0.0449, 0.71], ["La", 0.5656, 0.9717, 0.8561], ["O", 0.1771, 0.8666, 0.6272], ["Al", 0.4995, 0.3324, 0.9469], ["O", 0.927, 0.6759, 0.8176], ["La", 0.929, 0.5898, 0.7288], ["La", 0.1251, 0.7642, 0.8595], ["Al", 0.6268, 0.4592, 0.6338], ["La", 0.674, 0.822, 0.7152], ["O", 0.1829, 0.9836, 0.8856], ["O", 0.9733, 0.1749, 0.7602], ["O", 0.231, 0.555, 0.6692], ["O", 0.9943, 0.3158, 0.6802], ["O", 0.3331, 0.7648, 0.8442], ["O", 0.1835, 0.9129, 0.8137], ["La", 0.4731, 0.6145, 0.6585], ["O", 0.2202, 0.8286, 0.7165], ["O", 0.4538, 0.1804, 0.8044], ["O", 0.0478, 0.5368, 0.8384], ["O", 0.5023, 0.9334, 0.9052], ["O", 0.6662, 0.3343, 0.6223], ["O", 0.3376, 0.1779, 0.6246], ["N", 0.9663, 0.6155, 0.6806], ["La", 0.104, 0.0774, 0.7381], ["O", 0.5031, 0.1586, 0.8627], ["Al", 0.0275, 0.3518, 0.7725], ["O", 0.9492, 0.0592, 0.8373], ["La", 0.9763, 0.2886, 0.8374], ["O", 0.9806, 0.907, 0.773], ["N", 0.3755, 0.8766, 0.7768], ["O", 0.9309, 0.0348, 0.7025], ["O", 0.172, 0.3385, 0.9621], ["La", 0.841, 0.9779, 0.7963], ["La", 0.7336, 0.3277, 0.8865], ["O", 0.2737, 0.0286, 0.7588], ["Al", 0.9683, 0.3288, 0.9464], ["O", 0.4254, 0.6057, 0.8056], ["La", 0.8526, 0.2058, 0.7196], ["N", 0.3281, 0.1755, 0.9574], ["La", 0.3684, 0.5697, 0.8578], ["Al", 0.3339, 0.0094, 0.7932], ["N", 0.4631, 0.3984, 0.8438], ["Al", 0.0306, 0.8082, 0.7936], ["O", 0.1708, 0.3505, 0.623], ["O", 0.0088, 0.022, 0.9624], ["O", 0.2569, 0.2792, 0.6777], ["Al", 0.3397, 0.0218, 0.6349], ["O", 0.5293, 0.3211, 0.9114], ["O", 0.7657, 0.6692, 0.7178], ["Al", 0.8433, 0.9991, 0.9485], ["Al", 0.5586, 0.9311, 0.7722], ["Al", 0.8947, 0.4998, 0.8184], ["N", 0.6431, 0.0516, 0.7428], ["Al", 0.1481, 0.3623, 0.9014], ["O", 0.055, 0.4395, 0.7395], ["La", 0.5577, 0.4516, 0.7249], ["O", 0.0847, 0.7248, 0.7684], ["O", 0.7876, 0.6155, 0.6255], ["N", 0.9903, 0.4839, 0.9621], ["O", 0.1636, 0.3424, 0.8651], ["O", 0.4675, 0.5923, 0.7081], ["Al", 0.5848, 0.6657, 0.7883], ["N", 0.6902, 0.7964, 0.6647], ["La", 0.8892, 0.7808, 0.6618], ["La", 0.645, 0.9909, 0.6504], ["O", 0.6987, 0.848, 0.9634], ["O", 0.4748, 0.4758, 0.9604], ["La", 0.9759, 0.0096, 0.8829], ["O", 0.1852, 0.7416, 0.904], ["La", 0.9949, 0.6347, 0.9302], ["O", 0.9983, 0.3756, 0.9107], ["O", 0.8065, 0.9294, 0.9149], ["O", 0.2957, 0.3072, 0.7415], ["La", 0.3197, 0.958, 0.9222], ["O", 0.5882, 0.7397, 0.872], ["N", 0.9001, 0.3903, 0.7897], ["O", 0.6892, 0.1659, 0.6827], ["O", 0.6116, 0.8043, 0.7661], ["O", 0.3668, 0.6561, 0.9618], ["N", 0.1247, 0.191, 0.9122], ["La", 0.2328, 0.6418, 0.801], ["O", 0.16, 0.8289, 0.9594], ["La", 0.3391, 0.2453, 0.8825], ["O", 0.8481, 0.1779, 0.6258], ["La", 0.5556, 0.7701, 0.9196], ["O", 0.7175, 0.3649, 0.7328], ["Al", 0.1805, 0.5046, 0.6343], ["O", 0.5466, 0.3966, 0.6671], ["N", 0.4745, 0.9883, 0.6243], ["La", 0.8508, 0.387, 0.6576], ["La", 0.3434, 0.3592, 0.7942], ["O", 0.9705, 0.9683, 0.6261], ["O", 0.873, 0.6065, 0.8852], ["O", 0.7194, 0.7485, 0.8124], ["O", 0.3335, 0.6515, 0.6216], ["Al", 0.3291, 0.4945, 0.9472], ["Al", 0.2387, 0.8529, 0.7519], ["O", 0.7753, 0.1656, 0.8681], ["La", 0.7121, 0.6119, 0.8497], ["N", 0.8464, 0.158, 0.9592], ["Al", 0.1626, 0.1715, 0.9477], ["O", 0.3487, 0.0766, 0.6707], ["La", 0.2223, 0.4327, 0.7109], ["O", 0.5636, 0.5142, 0.7716], ["N", 0.7263, 0.3949, 0.8356], ["O", 0.033, 0.5115, 0.6235], ["N", 0.3308, 0.5036, 0.9095], ["N", 0.1572, 0.3913, 0.7991], ["O", 0.4729, 0.8655, 0.6859], ["Al", 0.5372, 0.2827, 0.8355], ["O", 0.6499, 0.0291, 0.8032], ["La", 0.0328, 0.1621, 0.655], ["La", 0.6764, 0.2498, 0.7784], ["La", 0.2082, 0.7528, 0.6708], ["O", 0.5004, 0.4909, 0.6202], ["O", 0.6528, 0.3572, 0.9623]]}, "definitions": "The barrier for holes is the channel's valence edge less the insulator's, and that for electrons is the insulator's conduction edge less the channel's. By our own rule, the glass's valence edge passes over one filled level for every 20 anions, which in oxides usually puts it 0.2 to 0.7 eV under the highest, and with nitrogen can put it further. Its conduction edge passes over up to as many empty levels that are spread over fewer than ten atoms.", "run_times": ["r²SCAN and HSE06 on the channel's crystal (4 atoms): 11 s on 16 vCPUs (Intel Xeon).", "melt, quench and vibrations of the glass with PET-MAD, 6 runs (104 atoms): 927 to 2,038 s each on 4 vCPUs (AMD EPYC, Intel Xeon).", "r²SCAN relaxation of the glass in the DFT code, 6 runs (104 atoms): 175 to 790 s each on 16 vCPUs (AMD EPYC, Intel Xeon).", "levels of the glass in the DFT code, once with HSE06 and twice with dielectric-dependent PBE0, 6 runs (104 atoms): 253 to 510 s each on 16 vCPUs (AMD EPYC, Intel Xeon).", "melt and quench of the insulator on the channel with PET-MAD, 10 runs (285 atoms): 691 to 1,553 s each on 16 vCPUs (AMD EPYC, Intel Xeon).", "r²SCAN relaxation of the stack in the DFT code, 10 runs (375 atoms): 500 to 1,918 s each on 16 vCPUs (AMD EPYC, Intel Xeon)."]}